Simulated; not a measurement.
{"formula": "AgGaCr4Se8", "space_group": "F-43m", "property": "lattice thermal conductivity", "of": {"temperature_K": 300}, "method": {"name": "the phonons' Boltzmann equation with three-phonon, four-phonon and isotope scattering but none by spins, and wave-like tunnelling between branches, on forces from r²SCAN", "program": "The DFT code, phono3py 4.13 and FourPhonon 1.3, with our own scripts for the force constants", "known_error": "In our test of r²SCAN near 300 K on 44 crystals that are bonded in three dimensions, it lay typically 13% above single crystals' measured values and 50% above polycrystals', and one in ten was off by a factor of 2. None of those was a metal or a magnet, or held hydrogen."}, "notes": ["The crystal is taken as perfectly ordered, and any mixing of its elements on one kind of site, as in a solid solution, would usually lower the conductivity, and greatly if their masses differ widely.", "The conductivity is a mean over directions, for the perfect lattice as it is at 0 K, whether or not that survives to this temperature.", "The force constants were fitted to the forces in 56 randomly displaced supercells, without the long-range forces of Born charges, for which the crystal's gap in r²SCAN is too narrow.", "The forces are those of the ferromagnetic state that was calculated, at 0 K. Heat that the spins carry is left out, and so is their scattering of phonons. That scattering would lower the lattice's part, above all where the spins are disordered. In our test at 300 K, MnF₂, MnO and MnTe, and NiO and Fe₂O₃ with a U, came out at 0.7 to 1.4 times their measured conductivities, but Cr₂O₃ at 3.4 times.", "The strongest bonds set the cubic forces' share, which says little of a loosely held atom.", "The carriers' medians are weighted by the heat that each mode carries, and that of the free path needn't be the product of the other two. These medians follow whichever modes still carry the heat, so more scattering can raise them.", "Branches are counted from the lowest at each wavevector.", "The phonons' mesh has 729 wavevectors, and a listed mode's share of the heat is that of all its equivalent wavevectors together. The modes nearest Γ also stand for the longer waves that the mesh misses, so their shares, and those of the lowest frequencies, depend on the mesh.", "Tunnelling between branches is in the conductivity, and is left out of the shares of the heat and of the medians.", "An element's sites are numbered in the order in which the structure lists them.", "The heat capacity and the diffusivity too are the vibrations' alone.", "Wavevectors q are in the reciprocal axes of the conventional cell.", "The remaining notes are on the crystal's structure and ground state.", "r²SCAN can choose the wrong magnetic order, or give one to a crystal that really has none."], "caution": "The crystal's structure or ground state is in some doubt; see the notes after the results.", "values": {"conductivity_W_per_m_K": 5.3, "isotopically_pure_conductivity_W_per_m_K": 5.4, "conductivity_in_100_nm_grains_W_per_m_K": 2.6, "frequency_below_which_heat_is_carried_in_100_nm_grains_cm-1": {"50%": 50, "90%": 126}, "percent_of_heat_by_the_lowest_three_branches_in_100_nm_grains": 67, "lattice_thermal_diffusivity_mm2_per_s": 3.0, "isochoric_heat_capacity_MJ_per_m3_K": 1.8, "heat_carriers": {"median_free_path_nm": 120, "median_speed_km_per_s": 2.1, "median_lifetime_ps": 39, "percent_of_heat_capacity_that_carries_half_the_heat": 0.47}, "frequency_below_which_heat_is_carried_cm-1": {"50%": 33, "90%": 107}, "percent_of_heat_by_frequency_cm-1": {"0 to 20": 22, "20 to 40": 36, "40 to 60": 21, "60 to 80": 6, "80 to 100": 4, "100 to 120": 6, "120 to 140": 3, "over 140": 2}, "percent_of_heat_by_branch": {"1": 26, "2": 31, "3": 26, "4": 2, "5": 0, "6": 1, "7 to 42": 14}, "modes_that_carry_the_most_heat": [{"branch": 3, "at": "q = (1/9, 1/9, 1/9)", "equivalent_wavevectors": 8, "frequency_cm-1": 28, "speed_km_per_s": 4.6, "lifetime_ps": 72, "percent_of_heat": 8.0}, {"branch": 1, "at": "q = (1/9, 1/9, 1/9)", "equivalent_wavevectors": 8, "frequency_cm-1": 13, "speed_km_per_s": 2.1, "lifetime_ps": 240, "percent_of_heat": 6.0}, {"branch": 2, "at": "q = (1/9, 1/9, 1/9)", "equivalent_wavevectors": 8, "frequency_cm-1": 13, "speed_km_per_s": 2.1, "lifetime_ps": 240, "percent_of_heat": 6.0}, {"branch": 3, "at": "q = (1/3, 1/9, 1/9)", "equivalent_wavevectors": 24, "frequency_cm-1": 50, "speed_km_per_s": 4.0, "lifetime_ps": 26, "percent_of_heat": 4.6}, {"branch": 3, "at": "q = (2/9, 0, 0)", "equivalent_wavevectors": 6, "frequency_cm-1": 30, "speed_km_per_s": 4.2, "lifetime_ps": 62, "percent_of_heat": 4.1}, {"branch": 1, "at": "q = (1/3, 1/9, 1/9)", "equivalent_wavevectors": 24, "frequency_cm-1": 26, "speed_km_per_s": 2.3, "lifetime_ps": 63, "percent_of_heat": 4.0}, {"branch": 2, "at": "q = (2/9, 2/9, 0)", "equivalent_wavevectors": 12, "frequency_cm-1": 25, "speed_km_per_s": 2.4, "lifetime_ps": 100, "percent_of_heat": 3.9}, {"branch": 2, "at": "q = (1/3, 1/9, 1/9)", "equivalent_wavevectors": 24, "frequency_cm-1": 27, "speed_km_per_s": 2.2, "lifetime_ps": 72, "percent_of_heat": 3.8}], "heat_capacity_weighted_anharmonic_linewidth_percent_of_frequency": 1.1, "cubic_forces_at_classical_thermal_displacements_percent_of_harmonic": 17, "four_phonon_percent_of_heat_carrying_phonons_scattering": 6, "tunnelling_percent_of_conductivity": 4}, "structure": {"cell": {"a": 10.648}, "sites": [["Ag", "4a", 0, 0, 0], ["Ga", "4c", 0.25, 0.25, 0.25], ["Cr", "16e", 0.6287, 0.6287, 0.6287], ["Se", "16e", 0.3838, 0.3838, 0.3838], ["Se", "16e", 0.8616, 0.8616, 0.8616]], "relaxed_in": "r²SCAN", "starting_structure": "a guess, made by putting other elements into another crystal's structure, and relaxing or resizing it with learned potentials"}, "ground_state": {"method": "r²SCAN", "program": "dft", "energy_above_hull_meV_per_atom": 0, "magnetic_order": "ferromagnetic"}, "notes_on_the_results": {"notes": ["The conductivity would be 7% higher without four-phonon scattering, and 1% lower in the relaxation-time approximation.", "Our own correction for the longest sound waves, which phono3py's mesh samples poorly, gives 16% of the conductivity.", "The grains' walls are taken to scatter every phonon. The conductivity in grains includes 0.21 W/(m K) of tunnelling, which was calculated again with the walls' scattering added to the modes' widths.", "Tunnelling isn't calculated again for the mean values without four-phonon scattering and with one isotope of each element, but is held at 0.22 W/(m K).", "By the fitted force constants, the lowest optical mode at Γ is 79 cm⁻¹, with 65% of its kinetic energy on Ag and 29% on Se (17% on Se2 and 12% on Se1); and the lowest mode of the waves that double the cell, at L, is 46 cm⁻¹, moving the atoms mostly across the wavevector, with 57% of its kinetic energy on Se (36% on Se2 and 20% on Se1), 22% on Ag and 20% on Cr. A mode can be low because its atoms are heavy, so these shares needn't show which atom is held most loosely.", "A separate calculation of its harmonic spectrum, by frozen waves, found no imaginary mode at its own wavevectors.", "The remaining notes are on the crystal's structure and ground state.", "The gap depends on the magnetic order: on the k-points of the final runs in r²SCAN, an order with opposed spins at +1.1 meV per Cr has a gap about 0.6 eV wider than the given order's.", "Calculated moments can open a gap as narrow as this crystal's in one that is really a metal, as r²SCAN's do in TaSe₂, though a real gap may also be wider."]}, "run_times": {"this_property": ["Drawing of randomly displaced supercells: 1 s on 4 vCPUs (AMD EPYC).", "r²SCAN single point, 60 runs (spin-polarised): from 60 s (42 atoms, 24 k-points) to 2.8 min (70 atoms, 30 k-points) on 16 vCPUs (AMD EPYC), summing to 1.8 h.", "phono3py and FourPhonon, phonon Boltzmann transport with three-phonon scattering and randomly sampled four-phonon processes, after a fit of force constants to given forces (14 atoms, 729 three-phonon q-points): 2.3 min on 16 vCPUs (AMD EPYC).", "Together these used 30 vCPU-hours."]}}